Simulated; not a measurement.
{"formula": "La4RuRh", "space_group": "C2/c", "property": "Mössbauer parameters", "of": {"nucleus": "99Ru"}, "method": {"name": "r²SCAN", "program": "dft", "known_error": "In our tests its isomer shifts missed 11 measured ones by 0.06 mm/s on average, of a range of 1.9."}, "notes": ["The parameters are for atoms at rest. Velocities are for the γ ray of 89.4 keV. The coupling is eQVzz, for the excited level's tabulated quadrupole moment Q of +231 mb (Stone, IAEA, INDC(NDS)-0833, 2021).", "The isomer shift is against Ru metal, from the density at the nucleus by a straight line that is fitted to the measured shifts of 11 sites. Four of those are complex ions, which we calculated in salts of our own choice. We haven't compared this nucleus's calculated couplings with measured ones."], "values": {"sites": {"Ru": {"isomer_shift_mm_per_s": 0.27, "quadrupole_coupling_mm_per_s": 0.32, "Vzz_1e21_V_per_m2": 4.18, "asymmetry": 0.25, "Vzz_axis": "along a"}}}, "structure": {"cell": {"a": 8.54, "b": 15.541, "c": 7.056, "beta": 127.18}, "sites": [["La", "8f", 0.2362, 0.1973, 0.2386], ["La", "8f", 0.2511, 0.0512, 0.7466], ["Ru", "4e", 0, 0.0948, 0.25], ["Rh", "4e", 0, 0.5858, 0.25]], "relaxed_in": "r²SCAN", "starting_structure": "a calculated one from the Alexandria database"}, "ground_state": {"method": "r²SCAN", "program": "dft", "energy_above_hull_meV_per_atom": 24, "magnetic_order": "none"}, "notes_on_the_results": {"notes": ["By Löwdin's projections, Ru's d orbitals hold 7.56 electrons, and dxy + dx²−y² − (dxz + dyz)/2 − dz² is +0.01, with z along the axis of Vzz. These counts move charge from anions to cations, so they compare only between sites with like neighbours, and to about 0.03 electron. A positive imbalance makes Vzz more positive, but uneven p orbitals, which aren't counted, often outweigh it."]}, "run_times": {"this_property": ["r²SCAN single point with electric field gradients, 2 runs (12 atoms): 27 s (245 k-points) and 59 s (480 k-points) on 16 vCPUs (Intel Xeon).", "r²SCAN single point (12 atoms, 245 k-points): 42 s on 16 vCPUs (Intel Xeon).", "Together these used 34 vCPU-minutes."]}}